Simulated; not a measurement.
{"formula": "Sr2IrPdGa4", "space_group": "Amm2", "property": "optical response and colour of a metal", "method": {"name": "r²SCAN", "program": "dft", "known_error": "In our tests on 21 metals, its reflectance near 633 nm missed the measured one by 4 percentage points in the median, but by 19 to 28 in copper, TiN and AuAl₂, and in an earlier test by 38 in VN."}, "notes": ["The spectrum is that of independent particles, without local fields or spin–orbit coupling. The free electrons' damping isn't calculated, but taken as 0.1 eV. The transitions between bands are smeared by 0.1 eV, and their lifetimes, which would smooth peaks and dips, are left out.", "A reflectance is a flat surface's at normal incidence, and the colour is that of its mirror reflection in daylight. They and ε are means over polarisations. The film is free-standing and has that mean ε, and the sunlight is AM1.5G. The sphere is far smaller than the wavelength, and a value for a range is a mean over photon energy. The dip is the lowest clear local minimum from 390 to 750 nm, and its place is only rough.", "The lowest plasmon is taken as the first energy at which ε₁ rises through zero with an ε₂ under 2, or under 5 if that zero is sharp. The strongest peak of energy loss can lie far higher. Over 8 eV ε₁ often grazes zero, so the plasmon can be many eV wide, and another zero could have counted. Its energy hasn't been tested against measurement."], "structure": {"cell": {"a": 7.347, "b": 4.187, "c": 11.235}, "sites": [["Sr", "2a", 0, 0, 0], ["Sr", "2b", 0.5, 0, 0.1069], ["Ir", "2a", 0, 0, 0.2714], ["Pd", "2b", 0.5, 0, 0.8349], ["Ga", "4c", 0.1882, 0, 0.7268], ["Ga", "4c", 0.3039, 0, 0.3817]], "relaxed_in": "r²SCAN", "starting_structure": "a calculated one from the Open Quantum Materials Database"}, "values": {"unscreened_plasma_energy_of_free_electrons_eV": 4.02, "least_unscreened_plasma_energy_over_polarisations_eV": 2.98, "polarisation_of_plasmon_and_onset": "along b", "lowest_plasmon_eV": 12.95, "interband_onset_eV": null, "reflectance_percent": {"450 nm": 38, "550 nm": 56, "633 nm": 65, "650 nm": 65}, "permittivity_at_633_nm": {"ε1": -8.8, "ε2": 12}, "dip_in_reflectance": {"wavelength_nm": 430, "reflectance_percent": 37}, "interband_ε2": {"0.5 eV": 51, "0.75 eV": 42, "1 eV": 31, "1.25 eV": 27, "1.5 eV": 22, "2 eV": 11, "3 eV": 8.3, "5 eV": 5.1}, "plasmonic_quality_−ε1/ε2_at_633_nm": 0.74, "colour_CIELAB": {"L*": 79, "a*": 3, "b*": 18, "C*": 18}, "sunlight_absorbed_by_an_opaque_piece_percent": 40, "daylight_through_a_10_nm_film_percent": 42, "width_of_hyperbolic_range_eV": 0.0, "absorption_of_a_small_sphere_in_water_um2_per_um3": {"400 to 700 nm": 27, "700 to 1350 nm": 5.5}, "mean_interband_ε2_from_800_to_2500_nm": 34}, "ground_state": {"method": "r²SCAN", "program": "dft", "energy_above_hull_meV_per_atom": 37, "magnetic_order": "none"}, "notes_on_the_results": {"notes": ["The free electrons' plasma energy is 4.02 eV (4.0 along a, 4.8 along b and 3.0 along c). The plasmon is given for light polarised along b, where the crystal conducts best. That polarisation's ε₁ first rises through zero at 6.48 eV, but with an ε₂ of 4.3 that is too damped to count as a plasmon. With such a loss a zero counts only if its width is under a fifth of its energy, and this one's width is 3.96 eV. The lowest zero that is sharp, or has little loss, is the plasmon at 12.95 eV.", "For light polarised along b, the ε₂ of the transitions between bands is already over 1 at 0.3 eV, the lowest energy that is looked at, so no onset is given. A clear window, in which it stays under 1 just above the plasmon, is looked for only where the plasmon lies under 5 eV.", "At 633 nm, by axis, ε is −10 + 11i along a, −13 + 9.9i along b and −3.2 + 14i along c. Depending on the polarisation, it reflects 67% along a, 74% along b and 53% along c, a contrast of 21 points.", "The absorption of a small sphere of it in water has no strong, clear peak between 0.5 and 5 eV, but rises to 83 μm² per μm³ by 5 eV. The sphere's plasmon needs ε₁ near −3.5 and a small ε₂.", "From 2.76 eV to 7.60 eV, ε₁ is negative for one polarisation and positive for another, and that is the widest of several such stretches. But to count as hyperbolic it has to be larger in size than ε₂ in both, and no such range is 0.05 eV wide. Within that stretch it comes nearest at 6.78 eV, where ε is −1.4 + 4.9i along a, −0.77 + 4.8i along b and 1.3 + 4.9i along c."]}, "run_times": {"this_property": ["r²SCAN single point with independent-particle optics (8 atoms, 384 k-points, 125 bands, k·p interpolation between the k-points): 3.7 min on 4 vCPUs (AMD EPYC)."]}}